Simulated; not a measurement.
{"formula": "HgS", "space_group": "F-43m", "property": "phonon spectrum", "method": {"name": "harmonic phonons by finite displacements in r²SCAN+rVV10", "program": "The DFT code for the forces and phonopy 4.13 for the interpolation, with our own scripts for the force constants and sums", "known_error": "In our tests on crystals that r²SCAN makes metals without moments, the entropy at 298 K was typically 2% from the measured one and at worst 13% too low (13 crystals), the highest optical frequency at Γ, without any longitudinal shift, typically 4% and at worst 14% (14), and the zone's boundary wasn't tested."}, "notes": ["The force constants are from frozen waves at 6 distinct wavevectors, on a superlattice that is at least 11 Å across. The softest waves were calculated again with more k-points.", "The electrons are smeared by 0.15 eV, which weakens any anomaly that comes from the Fermi surface.", "The sums over the modes are given whether or not the crystal survives to each temperature, and leave out anharmonicity, thermal expansion and the electrons' part.", "The k-points can move a metal's low modes far: in our tests a denser mesh raised one by half in one metal, and made a large imaginary one real in another.", "An instability that the Fermi surface causes between the calculated wavevectors could be missed, as could a weak one to a uniform strain.", "The Debye temperature is that of a Debye spectrum with the same mean frequency, and can lie far from the usual one, which rests on the sound waves.", "The dispersion's lines are in the reciprocal axes of the conventional cell, and run from Γ up to the wave that doubles the primitive cell. A point with * is interpolated, which is least sure for the lowest branches, and can make a real mode imaginary.", "The values leave out spin–orbit coupling.", "The remaining notes are on the crystal's structure and ground state.", "A real form can lie above another if it is made at high pressure or temperature. DFT can also misrank two forms, as r²SCAN puts rutile above anatase, and hcp Co above bcc."], "caution": "Some of these results are doubtful; see the notes after them.", "values": {"has_imaginary_modes": false, "highest_frequency_cm-1": 291, "optical_frequencies_at_gamma_cm-1": [166, 166, 166], "frequencies_at_zone_boundary_cm-1": {"X": [13, 13, 100, 259, 259, 277], "L": [18, 18, 90, 217, 217, 290]}, "dispersion_cm-1": {"(ζ, 0, 0)": {"ζ = 0": [0, 0, 0, 166, 166, 166], "ζ = 1/4*": [18, 18, 45, 186, 186, 206], "ζ = 1/2": [22, 22, 74, 224, 224, 260], "ζ = 3/4*": [18, 18, 92, 250, 250, 278], "ζ = 1": [13, 13, 100, 259, 259, 277]}, "(ζ, ζ, 0)": {"ζ = 0": [0, 0, 0, 166, 166, 166], "ζ = 1/4*": [27, 28, 53, 196, 203, 229], "ζ = 1/2": [20, 33, 84, 221, 253, 278], "ζ = 3/4*": [19, 25, 95, 248, 271, 279], "ζ = 1": [13, 13, 100, 259, 259, 277]}, "(ζ, ζ, ζ)": {"ζ = 0": [0, 0, 0, 166, 166, 166], "ζ = 1/8*": [20, 20, 35, 181, 181, 197], "ζ = 1/4*": [28, 28, 63, 204, 204, 249], "ζ = 3/8*": [23, 23, 83, 216, 216, 281], "ζ = 1/2": [18, 18, 90, 217, 217, 290]}}, "density_of_states": {"bin_width_cm-1": 20, "percent_of_modes": [9, 25, 1, 3, 13, 0, 0, 0, 0, 1, 6, 11, 13, 10, 8]}, "mean_frequency_cm-1": 147, "mean_frequency_by_element_cm-1": {"Hg": 54, "S": 239}, "debye_temperature_of_the_mean_frequency_K": 281, "widest_gap_cm-1": 66, "branch_groups": [{"branches": 3, "range_cm-1": [0, 100], "kinetic_energy_percent": {"Hg": 95}}, {"branches": 3, "range_cm-1": [166, 291], "kinetic_energy_percent": {"S": 95}}], "zero_point_energy_meV_per_atom": 27.3, "vibrational_free_energy_meV_per_atom": {"50 K": 24, "100 K": 15, "200 K": -16, "298 K": -58, "600 K": -229, "1000 K": -515}, "vibrational_entropy_J_per_K_mol_atoms": {"50 K": 13.2, "100 K": 22.7, "200 K": 36.2, "298 K": 45.3, "600 K": 62.2, "1000 K": 74.8}, "isochoric_heat_capacity_J_per_K_mol_atoms": {"50 K": 11.2, "100 K": 16.7, "200 K": 21.9, "298 K": 23.5, "600 K": 24.6, "1000 K": 24.8}, "isochoric_specific_heat_at_298_K_J_per_g_K": 0.202, "mean_on_site_force_constant_N_per_m": {"Hg": 67, "S": 113}, "rms_displacement_along_one_axis_at_298_K_Å": {"Hg": 0.21, "S": 0.15}, "rms_displacement_along_one_axis_at_0_K_Å": {"Hg": 0.051, "S": 0.055}}, "measured": ["The measured highest zone-centre phonon that isn't an LO mode is about 177 cm⁻¹, by reflectivity, on a film (quoted by Szuszkiewicz et al., Acta Physica Polonica A, 1995).", "A measured frequency includes anharmonicity, which a harmonic one leaves out, and a mode that the measurement doesn't see can lie higher.", "Measured on HgS (phase not stated): Debye temperature 152 K (calorimetric, extrapolated to 0 K).", "Measured: heat capacity 24.4 J/(K·mol of atoms) (sphalerite, 300 K).", "Measured: heat capacity 48.8 J/(mol K) (sphalerite, 300 K).", "Measured on HgS (F-43m): highest zone-centre phonon 177 cm⁻¹ (film, optical spectra).", "Measured: standard entropy 83.3 J/(mol K), or 41.6 J/(K·mol of atoms) (β (metacinnabar, zincblende), 298 K).", "Measured: standard entropy 83.3 J/(mol K) (β (metacinnabar, zincblende), 298 K)."], "structure": {"cell": {"a": 5.895}, "sites": [["Hg", "4a", 0, 0, 0], ["S", "4c", 0.25, 0.25, 0.25]], "relaxed_in": "r²SCAN+rVV10", "starting_structure": "a measured one from the Crystallography Open Database"}, "ground_state": {"method": "r²SCAN+rVV10", "program": "dft", "energy_above_hull_meV_per_atom": 42, "magnetic_order": "none"}, "notes_on_the_results": {"notes": ["The zone's boundary is listed only where a wave doubles the cell. The softest mode there has 94% of its kinetic energy on Hg, and moves the atoms mostly across the wavevector. Hg moves furthest.", "It's calculated as a metal, without LO–TO splitting, so if the real crystal has a gap, the top of each band of modes may be too low.", "The remaining notes are on the crystal's structure and ground state.", "The crystal lies 42 meV per atom above another structure of this formula, a measured one (COD 9012082) in space group P3_221.", "The ground state's bands, in r²SCAN+rVV10, touch or overlap only slightly, and that functional can close a real gap."]}, "run_times": {"this_property": ["r²SCAN+rVV10 single point, 2 runs (2 atoms): 9 s (16×16×16 k-mesh) and 17 s (24×24×24 k-mesh) on 4 vCPUs (AMD EPYC).", "r²SCAN+rVV10 single point, 12 runs: from 11 s (2 atoms, 16×16×16 k-mesh) to 75 s (4 atoms, 6,912 k-points) on 16 vCPUs, summing to 6.4 min.", "phonopy, phonon spectrum and thermal properties from given force constants (2 atoms): 1 s on 4 vCPUs (AMD EPYC).", "phonopy, phonon density of states from given force constants (2 atoms): 2 s on 4 vCPUs (AMD EPYC).", "phonopy, phonon dispersion from given force constants (2 atoms): 2 s on 4 vCPUs (AMD EPYC).", "Together these used 1.8 vCPU-hours."]}}